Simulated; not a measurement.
{"subject": "Segregation of W in place of Ni to the Σ11 (113)[1-10] symmetric tilt boundary of NiSi2 (fluorite)", "series": ["Guests in place of Ni at the Σ11 (113)[1-10] symmetric tilt boundary of NiSi2 (fluorite), in which the guest changes", "W in place of Ni at the grain boundaries of NiSi2 (fluorite), in which the boundary changes"], "method": "Plane-wave PAW r²SCAN, at a cutoff of 480 eV, with no spin–orbit coupling, zero-point energy or entropy. The periodic cell has 126 sites and one guest for every 0.72 nm² of the boundary, 8.5 Å from its images. Its size is fixed, and its second boundary, whose atoms are held, is 11.7 Å away. The learned potential PET-MAD proposed forms at the boundary from 29 starts. r²SCAN relaxed 3 of those forms, mostly the likeliest to be lowest. The perfect crystal, in a cell of 96 sites, was searched likewise. Throughout, the perfect crystal included, the guest replaces one Ni atom. It may prefer another sort of site, which isn't compared here. A guest beside a vacancy wasn't tried, and a large one may lie lower there. Relaxations ran to 0.015 eV/Å, looser than the program's default, on 5 k-points with a Gaussian smearing of 0.25 eV. Each energy is a single point on 35 k-points, at a smearing of 0.15 eV, with a search for lower electronic states, extrapolated to no smearing. In those the program solves a few k-points and interpolates to the rest, which isn't its default, and the search's trials take a coarser mesh. The other cells' meshes are about as dense. The other methods are such single points on r²SCAN's lowest structures, scaled to their own volume of NiSi2: PBEsol (360 eV, lengths × 1.0007) and RPBE (360 eV, lengths × 1.0174). Neighbours are an element's atoms up to 1.25 times as far as its nearest. A segregation energy is a form's energy less that of the guest's lowest form in the perfect crystal, so a negative one means that the boundary binds it. Whether the guest would dissolve or precipitate isn't tested.", "known_errors": "In our tests on 6 cases in conducting compounds, twice the area moved the lowest segregation energy by 0.03 eV on average (3% of the mean size, and at most 0.05 eV), and the change in the work of separation by 0.02 eV on average (2% of the mean size, and at most 0.03 eV). Harder searches on other potentials found a form over 0.05 eV lower, in the bulk or at the boundary, in 1 of 20 random cases, and on the faces in 1 of 20. The wider cells were of NiAl, RuAl and TiN, the searches were in those, ZrN and TaN, and neither had a silicide or an antisite. ", "lab_check": "Too few measurements could be compared to pass or fail our segregation energies in conducting compounds. Against the only one, a loosely measured free energy in NiAl, r²SCAN bound the guest too strongly, by 438% of the measured size.", "clean_boundary": {"method": "r²SCAN", "crystal": "fluorite", "sigma": 11, "disorientation_deg": 50.48, "energy_J_m2": 0.734, "excess_volume_A": 0.31, "work_of_separation_J_m2": 2.15, "roomiest_hole_radius_A": 2.31, "roomiest_hole_radius_in_the_bulk_A": 2.33, "repeat_in_coincidence_cells": 1, "found_by": "A search of 2,707 trials on interatomic potentials, ranked by the learned PET-MAD, varied the grains' slide, the boundary's number of atoms and its repeat, at the crystal's composition. r²SCAN relaxed the lowest candidates, and this is the lowest of those that ended soundly, or the simplest that ties with it."}, "in_the_perfect_crystal": [{"form": "in place of Ni", "r²SCAN": {"site_without_the_guest": {"neighbours": "8 Si at a mean 2.33 Å", "Voronoi_volume_A3": 11.0}, "guest_to_neighbours_A": {"Si": [2.44, 2.44, 2.44, 2.44, 2.44, 2.44, 2.44, 2.44]}, "guest_Voronoi_volume_A3": 12.5, "largest_move_of_the_host_A": 0.1, "guest_Bader_charge_e": -0.32}}], "at_the_boundary": [{"form": "in place of Ni, on the plane (the roomiest site)", "such_places_per_nm2": 4.16, "r²SCAN": {"site_without_the_guest": {"neighbours": "8 Si at a mean 2.41 Å", "Voronoi_volume_A3": 12.5}, "guest_to_neighbours_A": {"Si": [2.49, 2.49, 2.5, 2.5, 2.53, 2.53, 2.54, 2.57]}, "guest_Voronoi_volume_A3": 14.3, "largest_move_of_the_host_A": 0.17, "guest_Bader_charge_e": 0.03, "segregation_energy_eV": -0.73}}, {"form": "in place of Ni, 1.9 Å from the plane", "such_places_per_nm2": 8.31, "r²SCAN": {"site_without_the_guest": {"neighbours": "7 Si at a mean 2.31 Å", "Voronoi_volume_A3": 11.8}, "guest_off_that_site_A": 0.54, "guest_to_neighbours_A": {"Si": [2.33, 2.37, 2.49, 2.5, 2.55, 2.57, 2.57, 2.6], "Ni": [3.15, 3.76, 3.83, 3.83, 3.86, 3.88]}, "guest_Voronoi_volume_A3": 13.7, "largest_move_of_the_host_A": 0.44, "guest_Bader_charge_e": -0.09, "segregation_energy_eV": 0.22}}, {"form": "in place of Ni, 3.4 Å from the plane (the tightest site)", "such_places_per_nm2": 8.31, "r²SCAN": {"site_without_the_guest": {"neighbours": "8 Si at a mean 2.34 Å", "Voronoi_volume_A3": 11.1}, "guest_to_neighbours_A": {"Si": [2.43, 2.44, 2.45, 2.46, 2.47, 2.49, 2.52, 2.53], "Ni": [3.35, 3.75, 3.82, 3.87, 3.89, 3.93, 3.95, 3.97, 3.99, 4.01, 4.01, 4.12]}, "guest_Voronoi_volume_A3": 13.3, "largest_move_of_the_host_A": 0.29, "guest_Bader_charge_e": -0.19, "segregation_energy_eV": 0.47}}], "lowest_form": {"segregation_energy_eV": {"r²SCAN": -0.73, "PBEsol": -0.77, "RPBE": -0.78}, "agreement": "The methods agree on the sign. In r²SCAN, PBEsol and RPBE the boundary binds the guest. They span 0.05 eV, or 6% of the largest."}, "cohesion": {"method": "The cell is parted at the weakest cut that was found for the clean boundary (others may be as weak) by 13 Å of vacuum, with a dipole correction, and relaxed. The change in the work of separation is the guest's energy on the faces less that in its lowest form at the boundary (Rice and Wang's measure), so a positive one strengthens it and a negative one embrittles it. This is ideal brittle parting, with no plasticity, and it matters only as far as the guest gathers there. r²SCAN relaxed 4 of the potential's forms on the faces.", "lab_check": "Too few measurements could be compared to pass or fail our changes to cohesion in conducting compounds. r²SCAN had the right sign for 0 of 2 guests that mechanical tests find to strengthen NiAl's boundaries, or for 2 of 2 with the guest left where the cut finds it. No other compound was checked.", "with_the_guest_in_its_lowest_form_on_or_just_under_either_face": {"form": "in place of Ni, 1.4 Å beneath the outermost plane of a face that ends in Ni and Si", "r²SCAN": {"site_without_the_guest": {"neighbours": "8 Si at a mean 2.34 Å", "Voronoi_volume_A3": 11.0}, "guest_off_that_site_A": 0.64, "guest_to_neighbours_A": {"Si": [2.44, 2.45, 2.47, 2.48, 2.57, 2.57, 2.58, 2.63], "Ni": [3.2, 3.24, 3.93, 3.95]}, "guest_Voronoi_volume_A3": 14.8, "largest_move_of_the_host_A": 0.47, "guest_Bader_charge_e": 0.0, "change_in_work_function_eV": -0.15, "segregation_energy_eV": -0.03}, "change_in_work_of_separation_eV_per_guest": {"r²SCAN": 0.7, "PBEsol": 0.74, "RPBE": 0.64}, "at_this_coverage": {"r²SCAN": {"J_m2": 0.16, "percent_of_the_clean_work": 7.2}}, "agreement": "The methods agree on the sign. In r²SCAN, PBEsol and RPBE it raises the work of separation of the boundary. They span 0.10 eV, or 14% of the largest."}, "with_the_guest_left_where_that_cut_finds_it": {"form": "in place of Ni, in the outermost plane of a face that ends in Ni and Si", "r²SCAN": {"site_without_the_guest": {"neighbours": "5 Si at a mean 2.29 Å"}, "guest_off_that_site_A": 0.32, "guest_to_neighbours_A": {"Si": [2.4, 2.41, 2.43, 2.45, 2.55]}, "largest_move_of_the_host_A": 0.19, "guest_Bader_charge_e": 0.0, "change_in_work_function_eV": -0.37, "segregation_energy_eV": 0.54}, "change_in_work_of_separation_eV_per_guest": {"r²SCAN": 1.27, "PBEsol": 1.32, "RPBE": 1.35}, "at_this_coverage": {"r²SCAN": {"J_m2": 0.28, "percent_of_the_clean_work": 13.1}}, "agreement": "The methods agree on the sign. In r²SCAN, PBEsol and RPBE it raises the work of this parting, which isn't the easiest. They span 0.08 eV, or 6% of the largest."}}, "structure": {"about": "The lowest form at the boundary, relaxed in r²SCAN, in Å, from the guest outwards. The boundary is normal to z.", "cell": [[5.713, -6.316, 0.0], [5.713, 6.316, 0.0], [0.0, 0.0, 23.364]], "atoms": "W 0.00 0.00 0.00; Si -0.06 -1.13 2.21; Si -0.05 -1.13 -2.22; Si -1.86 0.79 1.46; Si -1.86 0.79 -1.47; Si 2.02 0.71 1.35; Si 2.02 0.72 -1.35; Si 0.63 -2.46 0.00; Si 0.51 2.52 0.00; Ni -3.62 0.07 0.00; Ni 1.87 -0.48 3.41; Ni 1.87 -0.48 -3.42; Si -3.21 -2.34 0.00; Ni 3.98 0.11 0.00; Ni -0.09 -3.46 -1.98; Ni -0.09 -3.47 1.98; Ni -1.98 -0.46 3.45; Ni -1.98 -0.46 -3.45; Ni 1.84 2.99 1.96; Ni 1.84 2.99 -1.96; Si -3.23 2.44 0.00; Si -1.37 -3.87 0.00; Ni -2.02 3.05 1.97; Ni -2.03 3.05 -1.98; Si -1.34 4.04 0.00; Si 3.78 -0.97 2.10; Si 3.78 -0.97 -2.11; Si -3.80 -1.02 2.11; Si -3.80 -1.01 -2.12; Si 1.80 -2.81 3.08; Si 1.80 -2.80 -3.08; Si -0.05 0.07 4.58; Si -0.05 0.07 -4.59; Si -1.95 -2.81 3.07; Si -1.95 -2.81 -3.07; Si 1.84 1.79 3.85; Si 1.84 1.79 -3.86; Si -0.06 3.48 3.06; Si -0.07 3.49 -3.07; Si -1.96 1.82 3.87; Si -1.96 1.82 -3.88; Ni -0.06 2.32 5.15; Ni -0.06 2.32 -5.16; Si 0.13 -5.67 -1.34; Si 0.13 -5.67 1.34; Si 3.77 0.07 4.59; Si 1.86 -1.68 5.39; Si 3.77 0.07 -4.59; Si 1.86 -1.68 -5.39; Si -1.96 -1.69 5.40; Si -1.96 -1.68 -5.40; Si -0.05 -4.56 -3.91; Si -0.05 -4.57 3.91; Si -3.88 0.07 4.62; Si -3.87 0.07 -4.62; Ni -0.04 -1.11 6.56; Ni -0.04 -1.11 -6.56; Ni -0.03 5.81 3.37; Ni -0.03 5.81 -3.38; Ni 1.84 -3.99 5.15; Ni 1.84 -3.98 -5.16; Ni -1.97 -3.99 5.14; Ni -1.97 -3.99 -5.15; Si -0.04 4.62 5.37; Si -0.04 4.62 -5.38; Si -0.07 -3.41 6.33; Si -0.07 -3.41 -6.34; Si 1.84 2.90 6.33; Si -0.07 1.14 7.11; Si 1.84 2.90 -6.34; Si -0.07 1.14 -7.12; Si -1.96 2.90 6.34; Si -1.97 2.90 -6.34; Ni 3.77 -1.11 6.56; Ni 3.77 -1.11 -6.56; Ni -3.87 -1.12 6.58; Ni -3.87 -1.12 -6.59; Si 1.85 -0.58 7.82; Si 1.86 -0.58 -7.83; Si -1.95 -0.58 7.83; Si -1.95 -0.58 -7.83; Si 3.74 1.14 7.11; Si 3.74 1.14 -7.12; Si -3.87 1.14 7.12; Si -3.87 1.14 -7.12; Ni 1.83 1.69 8.33; Ni 1.83 1.69 -8.34; Ni -1.98 1.69 8.34; Ni -1.98 1.69 -8.34; Si -0.02 -2.28 8.63; Si -0.02 -2.28 -8.63; Ni -0.07 -4.62 8.33; Ni -0.07 -4.62 -8.34; Si -0.05 5.74 7.83; Si 1.88 4.03 8.63; Si -0.05 5.74 -7.84; Si -1.92 4.04 8.63; Si 1.88 4.03 -8.64; Si -1.92 4.04 -8.63; Si -0.09 2.23 9.59; Si -0.09 2.23 -9.59; Ni -1.90 -1.76 9.74; Ni 1.91 -1.76 9.74; Ni -1.90 -1.76 -9.74; Ni 1.91 -1.76 -9.74; Si 1.72 0.51 10.35; Si 1.72 0.51 -10.36; Si -2.09 0.51 10.35; Si -2.09 0.51 -10.36; Si 1.81 -4.09 9.59; Si 1.81 -4.09 -9.60; Si -2.00 -4.09 9.59; Si -2.00 -4.09 -9.60; Ni 0.01 4.56 9.74; Ni 0.01 4.56 -9.74; Ni -0.21 1.10 11.68; Si -0.63 -1.27 11.68; Si -0.19 -5.81 10.35; Si -0.19 -5.81 -10.36; Si 1.24 -2.77 11.68; Si 3.18 -1.27 11.68; Si -0.66 3.55 11.68; Ni 3.60 1.10 11.68; Si -2.57 -2.77 11.68; Ni -4.02 1.10 11.68; Si -4.44 -1.27 11.68"}, "run_times": ["relaxations with the learned potential PET-MAD, which propose the guest's sites, 3 runs (96 to 126 atoms): 70 to 195 s each on 16 vCPUs (AMD EPYC).", "r²SCAN relaxation, 15 runs (96 to 126 atoms): 52 to 1,168 s each on 8 vCPUs (AMD EPYC, AMD EPYC 9755, Intel Xeon).", "r²SCAN single point, with a search for lower electronic states, in the DFT code, 2 runs (96 atoms): 416 to 488 s each on 8 vCPUs (AMD EPYC, Intel Xeon).", "PBEsol stresses of the perfect crystal, for its lattice, in the DFT code (3 atoms): 6 s on 16 vCPUs (AMD EPYC).", "PBEsol single point, with a search for lower electronic states, in the DFT code, 4 runs (96 to 126 atoms): 155 to 513 s each on 8 vCPUs (AMD EPYC, Intel Xeon).", "RPBE stresses of the perfect crystal, for its lattice, in the DFT code (3 atoms): 6 s on 16 vCPUs (AMD EPYC).", "RPBE single point, with a search for lower electronic states, in the DFT code, 4 runs (96 to 126 atoms): 171 to 356 s each on 8 vCPUs (AMD EPYC, Intel Xeon).", "r²SCAN single point, with a search for lower electronic states, in the DFT code (126 atoms): 53 s on one H200.", "r²SCAN single point, with a search for lower electronic states, in the DFT code, 6 runs (126 atoms): 354 to 829 s each on 16 vCPUs (AMD EPYC, Intel Xeon, Intel Xeon 6975P-C).", "r²SCAN single point, with a search for lower electronic states, in the DFT code (126 atoms): 47 s on one H100.", "PBEsol single point, with a search for lower electronic states, in the DFT code, 2 runs (126 atoms): 221 to 1,036 s each on 16 vCPUs (AMD EPYC, Intel Xeon).", "PBEsol single point, with a search for lower electronic states, in the DFT code (126 atoms): 24 s on one H100.", "RPBE single point, with a search for lower electronic states, in the DFT code, 2 runs (126 atoms): 235 to 403 s each on 16 vCPUs (AMD EPYC, Intel Xeon).", "RPBE single point, with a search for lower electronic states, in the DFT code (126 atoms): 24 s on one H100."]}